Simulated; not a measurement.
{"material": "Two layers of MoS₂, parallel, with added electrons or holes", "series": ["Two layers of MoS₂, parallel: the density of added electrons changes"], "method": "Plane-wave PAW DFT in VASP, for free-standing layers, in r²SCAN+rVV10, rev-vdW-DF2, rev-vdW-DF2 with spin–orbit coupling and LDA at 380 eV and 27×27 k-points. Each method's structures were relaxed with no field or carriers, and their atoms are held, so only the electrons respond. Electrons are added, or for a negative density taken away, with Fermi–Dirac fillings at 300 K and a truncated Coulomb interaction. So their field is the same on both sides, as between two distant, equal gates. A point is null where that field would pull the electrons out into the vacuum. Energies are the electrons' free energies. There is no magnetism, and spin–orbit coupling only where it's named, though it can decide which valleys the carriers fill. VASP's BRMIX warning comes at the first mixing, since the runs start from neutral atoms. With added electrons, the band edge is also sought between the k-points, every 0.02 Å⁻¹ along the lines of symmetry. Each layer's type of structure is assumed, and it may never have been made in that form. The FFT grids are set by hand, so that compared runs share them, and VASP warns wherever one is under its accurate size.", "definitions": "A stacking's letters are its planes' sites from the bottom, with capitals for the anions and a space between layers. Two layers are parallel if the sites run the same way from the first plane of each to its second. In the eclipsed stacking the facing anions lie over each other, and the hollow ones are a third and two thirds of the cell's long diagonal from it. The bridge lies midway between the hollows. The second hollow is the first's mirror image, with the opposite steps. The potential's step is the electrostatic potential in the vacuum above less that below, and so is positive where the dipole points up. With carriers, each side's sloping potential is carried on to the plane midway between the outermost atoms. Each list runs over the stated points.", "known_errors": ["Against measurements, r²SCAN+rVV10's mean absolute error, as a share of their mean, is 38% for the steps of MoS₂'s and WSe₂'s bilayers with up to 5×10¹² carriers/cm² (Deb et al., arXiv:2206.12215; 9 values, mostly too high; 82% in changes between like cases, with 8 of 13 the right way; mark missed). The marks are our own, and were set beforehand. In rev-vdW-DF2 with spin–orbit coupling the error is 52%, with 13 of those changes the right way. Those devices had one gate, where this calculation has two, and their authors warn that the probe underestimates the step under a gate.", "With the atoms held, the lattice's own response is missing."], "added_electrons_1e13_per_cm2": [-3, -1, -0.3, 0, 0.3, 1, 3], "first hollow (AbA BcB)": {"potential's_step_mV": {"r²SCAN+rVV10": [-37.6, -47.9, -52.3, -54.4, -38.9, -25.6, -16.2], "LDA": [-70.5, -79.6, -83.0, -84.6, -79.3, -68.4, -44.3]}, "carriers'_share_on_each_layer_from_the_bottom": {"r²SCAN+rVV10": [[0.47, 0.53], [0.47, 0.53], [0.47, 0.53], null, [0.77, 0.23], [0.65, 0.35], [0.57, 0.43]], "LDA": [[0.47, 0.53], [0.47, 0.53], [0.46, 0.54], null, [0.62, 0.38], [0.61, 0.39], [0.59, 0.41]]}, "Fermi_level_over_the_carriers'_band_edge_meV": {"r²SCAN+rVV10": [-67.0, -8.0, 32.0, null, -35.0, -2.0, 34.0], "LDA": [-70.0, -9.0, 31.0, null, -71.0, -38.0, -4.0]}}, "energies_meV_per_cell": {"the bridge over the first hollow (AbA BcB)": {"r²SCAN+rVV10": [15.45, 14.89, 14.63, 14.52, 14.53, 14.54, 14.4], "LDA": [21.66, 20.36, 19.82, 19.57, 19.59, 19.62, 19.52]}}, "r²SCAN+rVV10_structure_of_the_first_hollow": {"cell_A": [[2.7463, -1.5856, 0.0], [2.7463, 1.5856, 0.0], [0.0, 0.0, 24.0]], "fractional_positions": {"S": "0.0000 0.0000 0.3053; 0.0000 0.0000 0.4352; 0.3333 0.3333 0.5648; 0.3333 0.3333 0.6947", "Mo": "0.3333 0.3333 0.3702; 0.6667 0.6667 0.6297"}}, "run_times": ["r²SCAN+rVV10 relaxation in VASP, 2 runs (3 atoms): 91 to 117 s each on 8 vCPUs (AMD EPYC).", "r²SCAN+rVV10 relaxation in VASP (6 atoms): 178 s on 16 vCPUs (AMD EPYC).", "r²SCAN+rVV10 relaxation in VASP (6 atoms): 136 s on 32 vCPUs (AMD EPYC).", "r²SCAN+rVV10 single point with carriers in VASP, 11 runs (6 atoms): 93 to 272 s each on 32 vCPUs (AMD EPYC, Intel Xeon).", "r²SCAN+rVV10 single point and bands with carriers in VASP, 3 runs (6 atoms): 137 to 324 s each on 32 vCPUs (AMD EPYC, Intel Xeon).", "rev-vdW-DF2 relaxation in VASP, 2 runs (3 to 6 atoms): 71 to 109 s each on 8 vCPUs (AMD EPYC).", "rev-vdW-DF2 relaxation in VASP (6 atoms): 140 s on 16 vCPUs (AMD EPYC).", "rev-vdW-DF2 single point with carriers in VASP, 4 runs (6 atoms): 63 to 72 s each on 16 vCPUs (AMD EPYC).", "rev-vdW-DF2 single point and bands with carriers in VASP, 3 runs (6 atoms): 151 to 170 s each on 16 vCPUs (AMD EPYC).", "rev-vdW-DF2 single point with carriers in VASP, 7 runs (6 atoms): 71 to 134 s each on 32 vCPUs (AMD EPYC).", "rev-vdW-DF2 single point with carriers and spin–orbit coupling in VASP, 11 runs (6 atoms): 196 to 899 s each on 32 vCPUs (AMD EPYC, Intel Xeon).", "rev-vdW-DF2 single point and bands with carriers and spin–orbit coupling in VASP, 3 runs (6 atoms): 343 to 517 s each on 32 vCPUs (AMD EPYC, Intel Xeon).", "LDA relaxation in VASP, 2 runs (3 to 6 atoms): 29 to 81 s each on 8 vCPUs (AMD EPYC).", "LDA relaxation in VASP (6 atoms): 97 s on 16 vCPUs (AMD EPYC).", "LDA single point with carriers in VASP, 4 runs (6 atoms): 48 to 110 s each on 16 vCPUs (AMD EPYC, Intel Xeon).", "LDA single point and bands with carriers in VASP, 3 runs (6 atoms): 147 to 166 s each on 16 vCPUs (AMD EPYC).", "LDA single point with carriers in VASP, 7 runs (6 atoms): 60 to 89 s each on 32 vCPUs (AMD EPYC, Intel Xeon)."]}